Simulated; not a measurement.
{"formula": "Ba3ScB9O18", "space_group": "P6_3/m", "property": "band gap under pressure", "method": {"name": "r²SCAN, from cells of slightly less and more volume with the shape and atoms relaxed, at 0 K", "program": "dft", "known_error": "In our tests of r²SCAN on nine mostly stiff crystals without moments, the gap's dE/d ln V was on average 1.0 eV from the measured one and its dE/dP 7 meV per GPa, though a soft crystal's error per GPa can be many times that."}, "notes": ["The remaining notes are on the crystal's structure and ground state.", "The gap in r²SCAN is typically 20 to 30% too narrow, by our tests."], "caution": "Some of these results are doubtful; see the notes after them.", "structure": {"cell": {"a": 7.165, "c": 16.418}, "sites": [["Ba", "2a", 0, 0, 0.25], ["Ba", "4f", "1/3", "2/3", 0.1268], ["Sc", "2b", 0, 0, 0], ["B", "6h", 0.4947, 0.115, 0.25], ["B", "12i", 0.1691, 0.4447, 0.5787], ["O", "6h", 0.0844, 0.4163, 0.25], ["O", "6h", 0.4564, 0.2894, 0.25], ["O", "12i", 0.012, 0.2413, 0.5781], ["O", "12i", 0.1199, 0.6116, 0.5785]], "relaxed_in": "r²SCAN", "starting_structure": "a calculated one from the Materials Project"}, "values": {"gap_slope_with_pressure_meV_per_GPa": -4.2, "gap_slope_with_log_volume_eV": 0.22, "least_direct_gap_slope_with_log_volume_eV": 0.21, "hydrostatic_bulk_modulus_GPa": 53.8}, "ground_state": {"method": "r²SCAN", "program": "dft", "energy_above_hull_meV_per_atom": 1, "band_gap_eV": 5.97, "magnetic_order": "none"}, "notes_on_the_results": {"notes": ["With 2% less and more volume (steps of 0.02 in ln V), and the shape and atoms relaxed, the pressure changes by +1.14 and −1.01 GPa, which is a bulk modulus of 53.8 GPa. Each 1% of volume changes a by 0.15% and c by 0.70%.", "The r²SCAN gap changes by −3 meV when squeezed and by +6 meV when stretched, so dE/d ln V is 0.22 eV and dE/dP is −4.2 meV per GPa. The two sides differ, so that slope is rough.", "The least direct gap changes by −4 meV when squeezed and by +4 meV when stretched, so its dE/d ln V is 0.21 eV and its dE/dP is −3.8 meV per GPa.", "A slope of under 1 eV in the volume is within the method's error, so even its sign is unsure."]}, "run_times": {"this_property": ["r²SCAN relaxation in a fixed cell, 5 runs (62 atoms, 81 k-points): from 20 s (1 step) to 48 s (5 steps) on 16 vCPUs (AMD EPYC), summing to 2.8 min.", "r²SCAN single point with band energies, 3 runs (62 atoms, 32 k-points, bands at 16 k-points): 21 to 25 s each on 16 vCPUs (AMD EPYC), summing to 68 s.", "Together these used 63 vCPU-minutes."]}}